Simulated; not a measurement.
{"formula": "MgZrCuAg", "space_group": "F-43m", "property": "plasma frequency and Fermi velocity", "method": {"name": "r²SCAN", "program": "The DFT code and BoltzTraP2 26.3.1", "known_error": "In our tests on 28 metals, its plasma frequencies missed the measured ones by 13% in the median and were mostly too high, most of all in the magnets Fe and FeSn, at 1.7 and 2.6 times the measured."}, "notes": ["BoltzTraP2 interpolated the bands from 104 irreducible k-points. The sums over the Fermi surface are at 300 K, without spin–orbit coupling. The plasma frequency is Drude's, unscreened. All electrons are taken to have one mean free path λ, which isn't calculated. Correlations that make electrons heavier are left out."], "structure": {"cell": {"a": 6.548}, "sites": [["Mg", "4a", 0, 0, 0], ["Zr", "4b", 0.5, 0.5, 0.5], ["Cu", "4c", 0.25, 0.25, 0.25], ["Ag", "4d", 0.75, 0.75, 0.75]], "relaxed_in": "r²SCAN", "starting_structure": "a calculated one from the Alexandria database"}, "values": {"plasma_frequency_eV": 4.31, "rms_fermi_velocity_1e5_m_per_s": 5.5, "resistivity_times_mean_free_path_1e-16_ohm_m2": 15.2}, "ground_state": {"method": "r²SCAN", "program": "dft", "energy_above_hull_meV_per_atom": 62, "magnetic_order": "none"}, "notes_on_the_results": {"notes": ["On their own k-mesh, these sums have 0.41 states per eV and atom at the Fermi level."]}, "run_times": {"this_property": ["r²SCAN single point with band energies, 3 runs (4 atoms, 9×9×9 k-mesh): from 5 s (bands at 45 k-points) to 14 s (bands at 320 k-points) on 4 vCPUs (AMD EPYC), summing to 26 s.", "BoltzTraP2, band interpolation and Boltzmann transport, 2 runs (4 atoms, 3 bands): 10 s (45 irreducible k-points) and 11 s (104 irreducible k-points) on 4 vCPUs (AMD EPYC).", "Together these used 3.1 vCPU-minutes."]}}